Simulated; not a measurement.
{"formula": "BaIn2Al2", "space_group": "I4/mmm", "property": "plasma frequency and Fermi velocity", "method": {"name": "r²SCAN", "program": "The DFT code and BoltzTraP2 26.3.1", "known_error": "In our tests on 28 metals, its plasma frequencies missed the measured ones by 13% in the median and were mostly too high, most of all in the magnets Fe and FeSn, at 1.7 and 2.6 times the measured."}, "notes": ["The sums over the Fermi surface are at 300 K, without spin–orbit coupling. The plasma frequency is Drude's, unscreened. All electrons are taken to have one mean free path λ, which isn't calculated. Correlations that make electrons heavier are left out."], "caution": "Some of these results are doubtful; see the notes after them.", "structure": {"cell": {"a": 4.815, "c": 11.496}, "sites": [["Ba", "2a", 0, 0, 0], ["In", "4d", 0, 0.5, 0.25], ["Al", "4e", 0, 0, 0.3854]], "relaxed_in": "r²SCAN", "starting_structure": "a calculated one from the Open Quantum Materials Database"}, "values": {"plasma_frequency_eV": 3.95, "rms_fermi_velocity_1e5_m_per_s": 8.93, "resistivity_times_mean_free_path_1e-16_ohm_m2": 29.7, "lowest_plasma_frequency_eV": 2.44, "highest_plasma_frequency_eV": 4.52, "resistivity_times_mean_free_path_along_best_axis_1e-16_ohm_m2": 23.5, "resistivity_times_mean_free_path_along_worst_axis_1e-16_ohm_m2": 63.4}, "ground_state": {"method": "r²SCAN", "program": "dft", "energy_above_hull_meV_per_atom": 7, "magnetic_order": "none"}, "notes_on_the_results": {"notes": ["The plasma frequency is 4.52 eV in the ab plane and 2.44 along c, with a root mean square of 3.95. On their own k-mesh, these sums have 0.20 states per eV and atom at the Fermi level.", "The resistivity times λ is 23.5 × 10⁻¹⁶ Ω m² in the ab plane and 63.4 along c, with a harmonic mean of 29.7.", "A check of the slopes at some points suggests that the interpolation makes the plasma frequency about 6% too low.", "The remaining notes are on the crystal's structure and ground state.", "Learned potentials relaxed some other structures of this formula and put them higher, and DFT didn't calculate them, so one may still be lower."]}, "run_times": {"this_property": ["r²SCAN single point with band energies, 2 runs (5 atoms, 400 k-points): 11 s (bands at 65 k-points) and 14 s (bands at 153 k-points) on 4 vCPUs (AMD EPYC).", "r²SCAN single point with band energies, 15 runs (5 atoms, 400 k-points): from 7 s (bands at 320 k-points) to 27 s (bands at 4,106 k-points) on 16 vCPUs (AMD EPYC), summing to 3.8 min.", "BoltzTraP2, band interpolation and Boltzmann transport, 5 runs (5 atoms, 3 bands): from 7 s (65 irreducible k-points) to 51 s (2,616 irreducible k-points) on 4 vCPUs (AMD EPYC), summing to 86 s.", "BoltzTraP2, band interpolation and Boltzmann transport, 2 runs (5 atoms, 3 bands): 4.6 min (6,902 irreducible k-points) and 23 min (16,422 irreducible k-points) on 32 vCPUs (AMD EPYC).", "Together these used 16 vCPU-hours."]}}